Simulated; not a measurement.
{"subject": "InAs with Si on 3.7% of the As sites (6.6×10²⁰ cm⁻³)", "series": ["Dopants on 3.7% of the As sites of InAs (6.6×10²⁰ cm⁻³)", "Si on As in InAs"], "host": {"name": "InAs", "space_group": "F-43m", "conventional_vectors_ang": {"a": [6.082, 0.0, 0.0], "b": [0.0, 6.082, 0.0], "c": [0.0, 0.0, 6.082]}, "about": "Its lattice was relaxed beforehand in our DFT code, with r²SCAN+rVV10.", "conduction_edge_at": "Γ", "valence_edge_at": "Γ"}, "cell": {"about": "One neutral dopant in a periodic cell with the undoped lattice, so the dopants form an ordered array, all of them substitutional, with no pairs, clusters or compensating defects. It doesn't show whether so much can be dissolved, or how much of it would be active in a real sample. In particular, one neutral dopant can't form a negative DX centre by taking another's electron.", "formula": "In27As26Si", "nearest_dopants_apart_ang": 12.9, "vectors_ang": [[0.0, 9.123, 9.123], [9.123, 0.0, 9.123], [9.123, 9.123, 0.0]]}, "structure": {"method": "r²SCAN in VASP 6.6.1 (our patched build), on a k-mesh of 3×3×3, through Γ, with our own optimiser. PBEsol first relaxed 6 starts with no symmetry in a cell of 64 atoms: the dopant on its site, with its neighbours moved out or in, with a bond broken in either of two ways, and shaken. r²SCAN then relaxed the lowest few there, each with the symmetry that it nearly had, and the best once more with no symmetry and a bond stretched. The lowest, and up to three others that might be lower at this concentration, were then relaxed in this cell. A form with less symmetry is taken only if it's lower by about 0.03 eV. In r²SCAN, a dopant whose valence differs from the replaced atom's began with a moment, and unless one is given lost it, or was lower without it. A hybrid's own relaxation, which wasn't run, might trap a carrier that this leaves free.", "site": "As site, beside 4 In", "point_group": "-43m", "keeps_the_site's_symmetry": true, "dopant's_move_ang": 0.0, "bonds_ang": ["In 2.557", "In 2.557", "In 2.557", "In 2.557"], "the_replaced_atom's_bonds_ang": ["In 2.634", "In 2.634", "In 2.634", "In 2.634"], "atoms_near_the_dopant_ang": ["Si 0.000 0.000 0.000", "In -1.476 1.476 1.476", "In 1.476 -1.476 1.476", "In -1.476 -1.476 -1.476", "In 1.476 1.476 -1.476"]}, "lattice_strain": {"method": "r²SCAN in VASP 6.6.1 (our patched build): the doped cell's stress, less the undoped cell's and corrected for the plane waves' cutoff and the forces left on its atoms, over the host's stiffness. This is the strain that would free the cell, to first order, averaged over the dopant's orientations. It includes the free carriers' own effect. The bands below are at the undoped lattice, and the gap's further change is the undoped host's under this strain, in r²SCAN.", "known_error": "Against measured lattices, for 17 dopants in Si, Ge, diamond, GaAs, GaSb and two oxides, the median error in the strain over the dopants' density was 0.25 Å³, or 9%, with every sign right, which passed our check. In those oxides, Nb's in SrTiO₃ was 1% too large, and Sn's in In₂O₃ 37% too small. It has no layered host.", "mean_linear_strain_percent": -0.036, "linear_strain_over_the_dopants'_density_ang3": -0.55, "gap's_further_change_eV": 0.006}, "bands": {"method": "Each method is a self-consistent run in VASP 6.6.1 (our patched build) on the structure above, with a Gaussian smearing of 0.08 eV and no spin–orbit coupling. Our own script unfolds its orbitals by projecting them on the host's Bloch states. A doped cell's band edge is where most of the weight of the host's edge state has gone, so the dopant's own states may lie in the gap beyond it. Where the dopant splits degenerate states, an edge or valley is the mean of those that fold onto one k-point of the cell. Changes are from the same cell with no dopant, and an edge's own shift is against the mean potential at the cores of the host's atoms beyond the dopant's neighbours. A share on an atom is that of the weight within all the atoms' spheres. Carriers count as free where over half of their orbital (or 35%, if that gives a whole number of them) lies on the host's few states nearest the edge, or nearly all on its nearest dozen, and the edge itself holds some. Two filled orbitals that share one such state evenly count as one. The plane waves reach 330 eV, with the PAW files As_GW, In_d_GW and Si_GW. The undoped host's Fermi surface for that many carriers comes from fine k-meshes of its primitive cell, in the same method, at 0 K, and gives the rigid bands' values. The unfolded band's shift and slope at 4 pairs of k-points then give the values with the dopant, and those with the same carriers in a uniform background in its place. Those points lie away from the array's Bragg planes, on HSE06's surface for the nearest of 0.5, 1, 2 or 3 carriers in the cell. An ordered array also slows an orbital just by mixing in the host's states that it folds nearby, as a random alloy wouldn't. So the slope is divided by that which the same mixture of up to 14 of the nearest would have in the rigid bands. The Fermi level and the edges keep the array's repulsion between those states, except among nearly level ones, whose mean is taken. The optical mass is ne²/ε₀ωp², with ωp unscreened, so a measured plasma edge lies lower by about √ε∞. It has no enhancement by phonons. None of these functionals has the carriers' dynamical screening, which narrows a real doped crystal's gap, and only the hybrid has part of their exchange. The absorption edge is the lowest vertical transition that the carriers don't block, whether or not it's allowed, with no excitons or band tails. The band that holds no carriers is taken to shift as its edge does.", "known_error": "The masses missed our check against measured plasma energies: for 10 pairs of host and dopant, HSE06's median error was 32%, and the meta-GGAs' 19 to 34%. In HSE06, Mo in In₂O₃ got no mass, and counts as a miss. P in Ge was within 1%, Sn in In₂O₃ about 10% too light, C in GaAs 45% too heavy, and Nb in SrTiO₃ 65% too light. Two labs' masses for Al in ZnO themselves differ by a factor of 1.8. The rise of the absorption edge, or of the Fermi level over the valence edge, missed our check: for 10 donors in oxides and GaN, HSE06's was always above the measured one, by a median of 0.24 eV, or 82%, and the meta-GGAs' by 0.23 to 0.29 eV. It had the right order in 39 of the 41 pairs of one lab's samples that differ by over 0.05 eV. The gap's narrowing by carriers missed our check: for Si in β-Ga₂O₃ and Zn in GaAs, HSE06 gave only about 12% of that inferred from measurements, and the meta-GGAs about 5%. In our tests on F in ZnO and Al in Si, a cutoff of 620 eV with finer grids moved the meta-GGAs' change of gap, Fermi level and mass by at most 1%. For Al in 54 atoms of Si, a finer k-mesh moved HSE06's by 3%, 1% and under 1%. The array's shape matters. For 147 dopants in two shapes of cell, scaled to one concentration, r²SCAN's change of gap differed by a median of 0.012 eV (28% of it), and for one in ten by over 0.04 eV, or more than its own size. Between two shapes of cell, for 120 donors and acceptors in r²SCAN, the dopant's effect on the Fermi level differed by a median of 0.006 eV (2% of its depth), and for one in ten by over 0.04 eV (9%). Its effect on the mass differed by under 4% of the mass for nine in ten. ", "HSE06, a screened hybrid": {"k_mesh": "2×2×2, through Γ", "spin": "It was run without spin.", "outcome": "Each dopant gives 1 free hole to the host's valence band, or 6.6×10²⁰ cm⁻³.", "undoped_gap_eV": 0.394, "gap_change_eV": -0.039, "conduction_edge": {"shift_eV": 0.106, "weight_kept_percent": 98, "on_the_dopant_percent": 1.2}, "valence_edge": {"shift_eV": 0.145, "weight_kept_percent": 92, "on_the_dopant_percent": 5.6}, "free_holes": {"with_the_dopant": {"fermi_level_below_the_valence_edge_eV": 0.216, "fermi_level_below_the_conduction_edge_eV": 0.571, "absorption_edge's_rise_eV": 0.369, "optical_mass_in_electron_masses": 0.444, "unscreened_plasma_energy_eV": 1.43}, "undoped_in_a_uniform_background": {"gap_change_eV": -0.012, "fermi_level_below_the_valence_edge_eV": 0.218, "absorption_edge's_rise_eV": 0.399, "optical_mass_in_electron_masses": 0.446, "unscreened_plasma_energy_eV": 1.43}, "undoped_with_rigid_bands": {"fermi_level_below_the_valence_edge_eV": 0.212, "absorption_edge's_rise_eV": 0.405, "optical_mass_in_electron_masses": 0.449, "unscreened_plasma_energy_eV": 1.42, "states_at_the_fermi_level_per_eV_cm3": 4.8e+21}}, "band_at_the_fermi_surface": {"slope_over_the_undoped_band's": 1.01, "at_each_pair_of_k_points": [1.01, 1.01, 1.01, 1.01], "with_only_the_seven_nearest_put_down_to_the_array": 0.99, "with_the_array's_own_slowing": 0.93, "weight_kept_percent": 89, "on_the_dopant_percent": 6.1, "mostly_in_its_shell": "p", "on_the_replaced_atom_when_undoped_percent": 2.7}}, "r²SCAN, a meta-GGA": {"k_mesh": "6×6×6, through Γ", "spin": "It was run without spin.", "outcome": "Each dopant gives 1 free hole to the host's valence band, or 6.6×10²⁰ cm⁻³.", "gap_change_eV": -0.011, "conduction_edge": {"shift_eV": 0.105, "weight_kept_percent": 98, "on_the_dopant_percent": 1.1}, "valence_edge": {"shift_eV": 0.116, "weight_kept_percent": 92, "on_the_dopant_percent": 5.5}, "free_holes": {"with_the_dopant": {"fermi_level_below_the_valence_edge_eV": 0.201, "fermi_level_below_the_conduction_edge_eV": 0.319, "absorption_edge's_rise_eV": 0.382, "optical_mass_in_electron_masses": 0.469, "unscreened_plasma_energy_eV": 1.39}, "undoped_in_a_uniform_background": {"gap_change_eV": 0.012, "fermi_level_below_the_valence_edge_eV": 0.203, "absorption_edge's_rise_eV": 0.406, "optical_mass_in_electron_masses": 0.473, "unscreened_plasma_energy_eV": 1.39}, "undoped_with_rigid_bands": {"fermi_level_below_the_valence_edge_eV": 0.203, "absorption_edge's_rise_eV": 0.395, "optical_mass_in_electron_masses": 0.469, "unscreened_plasma_energy_eV": 1.39, "states_at_the_fermi_level_per_eV_cm3": 5e+21}, "rigid_bands'_change_with_spin_orbit_coupling": {"fermi_level's_depth_eV": 0.097, "optical_mass_percent": 25}}, "band_at_the_fermi_surface": {"slope_over_the_undoped_band's": 1.0, "at_each_pair_of_k_points": [0.99, 1.0, 1.0, 1.0], "with_only_the_seven_nearest_put_down_to_the_array": 0.98, "with_the_array's_own_slowing": 0.92, "weight_kept_percent": 89, "on_the_dopant_percent": 5.9, "mostly_in_its_shell": "p", "on_the_replaced_atom_when_undoped_percent": 2.7}}, "TASK, a meta-GGA made for band gaps": {"k_mesh": "6×6×6, through Γ", "spin": "It was run without spin.", "outcome": "Each dopant gives 1 free hole to the host's valence band, or 6.6×10²⁰ cm⁻³.", "gap_change_eV": -0.015, "conduction_edge": {"shift_eV": 0.112, "weight_kept_percent": 97, "on_the_dopant_percent": 1.2}, "valence_edge": {"shift_eV": 0.127, "weight_kept_percent": 92, "on_the_dopant_percent": 5.5, "split_between": [{"shift_eV": -0.515, "weight_percent": 7}, {"shift_eV": 0.127, "weight_percent": 92}]}, "free_holes": {"with_the_dopant": {"fermi_level_below_the_valence_edge_eV": 0.207, "fermi_level_below_the_conduction_edge_eV": 0.847, "absorption_edge's_rise_eV": 0.374, "optical_mass_in_electron_masses": 0.456, "unscreened_plasma_energy_eV": 1.41}, "undoped_in_a_uniform_background": {"gap_change_eV": 0.014, "fermi_level_below_the_valence_edge_eV": 0.209, "absorption_edge's_rise_eV": 0.404, "optical_mass_in_electron_masses": 0.459, "unscreened_plasma_energy_eV": 1.41}, "undoped_with_rigid_bands": {"fermi_level_below_the_valence_edge_eV": 0.21, "absorption_edge's_rise_eV": 0.391, "optical_mass_in_electron_masses": 0.456, "unscreened_plasma_energy_eV": 1.41, "states_at_the_fermi_level_per_eV_cm3": 4.9e+21}}, "band_at_the_fermi_surface": {"slope_over_the_undoped_band's": 1.0, "at_each_pair_of_k_points": [0.99, 1.0, 1.0, 1.0], "with_only_the_seven_nearest_put_down_to_the_array": 0.98, "with_the_array's_own_slowing": 0.92, "weight_kept_percent": 89, "on_the_dopant_percent": 6.0, "mostly_in_its_shell": "p", "on_the_replaced_atom_when_undoped_percent": 2.8}}, "LAK, a meta-GGA made for gaps and bonding": {"k_mesh": "6×6×6, through Γ", "spin": "It was run without spin.", "outcome": "Each dopant gives 1 free hole to the host's valence band, or 6.6×10²⁰ cm⁻³.", "gap_change_eV": -0.022, "conduction_edge": {"shift_eV": 0.1, "weight_kept_percent": 98, "on_the_dopant_percent": 1.1}, "valence_edge": {"shift_eV": 0.122, "weight_kept_percent": 92, "on_the_dopant_percent": 5.9, "split_between": [{"shift_eV": -0.467, "weight_percent": 7}, {"shift_eV": 0.122, "weight_percent": 92}]}, "free_holes": {"with_the_dopant": {"fermi_level_below_the_valence_edge_eV": 0.193, "fermi_level_below_the_conduction_edge_eV": 0.759, "absorption_edge's_rise_eV": 0.344, "optical_mass_in_electron_masses": 0.487, "unscreened_plasma_energy_eV": 1.37}, "undoped_in_a_uniform_background": {"gap_change_eV": 0.005, "fermi_level_below_the_valence_edge_eV": 0.195, "absorption_edge's_rise_eV": 0.374, "optical_mass_in_electron_masses": 0.488, "unscreened_plasma_energy_eV": 1.36}, "undoped_with_rigid_bands": {"fermi_level_below_the_valence_edge_eV": 0.196, "absorption_edge's_rise_eV": 0.369, "optical_mass_in_electron_masses": 0.486, "unscreened_plasma_energy_eV": 1.37, "states_at_the_fermi_level_per_eV_cm3": 5.2e+21}}, "band_at_the_fermi_surface": {"slope_over_the_undoped_band's": 1.0, "at_each_pair_of_k_points": [0.99, 1.0, 1.0, 1.0], "with_only_the_seven_nearest_put_down_to_the_array": 0.98, "with_the_array's_own_slowing": 0.91, "weight_kept_percent": 88, "on_the_dopant_percent": 6.4, "mostly_in_its_shell": "p", "on_the_replaced_atom_when_undoped_percent": 2.7}}}, "run_times": ["PBEsol relaxation of a doped cell in VASP, 6 runs (64 atoms): 177 to 546 s each on 8 vCPUs (AMD EPYC, Intel Xeon).", "r²SCAN relaxation of a doped cell in VASP, 2 runs (64 atoms): 839 to 6,064 s each on 32 vCPUs (AMD EPYC).", "r²SCAN relaxation of a doped cell in VASP (54 atoms): 988 s on 16 vCPUs (AMD EPYC).", "r²SCAN bands of the doped cell in VASP (54 atoms): 1,341 s on 32 vCPUs (Intel Xeon).", "r²SCAN stress of the doped cell in VASP (54 atoms): 1,408 s on 32 vCPUs (Intel Xeon).", "r²SCAN stress of the undoped cell in VASP (54 atoms): 1,851 s on 32 vCPUs (AMD EPYC).", "r²SCAN bands of the undoped cell in VASP (54 atoms): 1,327 s on 32 vCPUs (AMD EPYC).", "r²SCAN bands of the undoped cell with carriers in a uniform background in VASP (54 atoms): 1,191 s on 32 vCPUs (AMD EPYC).", "TASK bands of the doped cell in VASP (54 atoms): 1,400 s on 32 vCPUs (AMD EPYC).", "TASK bands of the undoped cell in VASP (54 atoms): 1,064 s on 32 vCPUs (AMD EPYC).", "TASK bands of the undoped cell with carriers in a uniform background in VASP (54 atoms): 1,314 s on 32 vCPUs (AMD EPYC).", "LAK bands of the doped cell in VASP (54 atoms): 1,444 s on 32 vCPUs (AMD EPYC).", "LAK bands of the undoped cell in VASP (54 atoms): 1,891 s on 32 vCPUs (AMD EPYC).", "LAK bands of the undoped cell with carriers in a uniform background in VASP (54 atoms): 1,279 s on 32 vCPUs (AMD EPYC).", "HSE06 bands of the doped cell in VASP (54 atoms): 8,042 s on 32 vCPUs (AMD EPYC).", "HSE06 bands of the undoped cell in VASP (54 atoms): 9,792 s on 32 vCPUs (AMD EPYC).", "HSE06 bands of the undoped cell with carriers in a uniform background in VASP (54 atoms): 7,519 s on 32 vCPUs (AMD EPYC)."]}